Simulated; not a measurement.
{"series": "One O atom in each repeat of the asymmetric 61.9° boundary (1 -5 5)/(-7 -1 1) (Σ17) of CoSi2 (fluorite)", "what_changes": "its site, of which the three lowest are chosen and the rest sampled", "about": "These values are gathered from the members' own records, and the series may have further members that aren't given here. A pair of members is compared in the methods that have both. The methods disagree on it if two put it in opposite orders, each by more than any stated margin, and it's otherwise too close to tell if one is within that margin. Signs are counted likewise. A percentage is null where the mean size is within the margin. Agreement between methods doesn't show that they're right.", "quantities": [{"quantity": "the added specific resistance at 300 K, in fΩ m²", "methods_and_checks": ["Plane-wave DFT, of one flat boundary in a small repeat, which r²SCAN relaxed from learned potentials' proposals. Clean, it has about 3.0 fΩ m² in r²SCAN. A resistance is from the Landauer transmission, and leaves out the perfect crystals' ballistic one. We found no usable measurement of what a known amount of an impurity adds to a boundary's resistance. On elemental metals' clean boundaries this method missed its lab check, as in earlier studies, since real polycrystals resisted up to several times as much. These energies haven't been compared with measurements."], "members": [{"member": "number 1 of a learned potential's 77 sites", "note": "Atoms in the middle between the two boundaries lie up to 0.2 Å from the crystal's sites, so the junction is strained where it meets the perfect crystals, and a longer cell may give other values. In r²SCAN, PBEsol and LAK: a crystal's potential in the slab strays from its bulk's by over 0.15 eV somewhere, so the slab may be too short.", "r²SCAN": 0.09, "PBEsol": 0.06, "LAK": 0.1}, {"member": "number 2 of a learned potential's 77 sites", "note": "Atoms in the middle between the two boundaries lie up to 0.2 Å from the crystal's sites, so the junction is strained where it meets the perfect crystals, and a longer cell may give other values. In r²SCAN, PBEsol and LAK: a crystal's potential in the slab strays from its bulk's by over 0.15 eV somewhere, so the slab may be too short.", "r²SCAN": 0.22, "PBEsol": 0.16, "LAK": 0.26}, {"member": "number 3 of a learned potential's 77 sites", "note": "Atoms in the middle between the two boundaries lie up to 0.2 Å from the crystal's sites, so the junction is strained where it meets the perfect crystals, and a longer cell may give other values. In r²SCAN, PBEsol and LAK: a crystal's potential in the slab strays from its bulk's by over 0.15 eV somewhere, so the slab may be too short.", "r²SCAN": -0.33, "PBEsol": -0.32, "LAK": -0.33}, {"member": "number 11 of a learned potential's 77 sites", "note": "Atoms in the middle between the two boundaries lie up to 0.2 Å from the crystal's sites, so the junction is strained where it meets the perfect crystals, and a longer cell may give other values. In r²SCAN, PBEsol and LAK: a crystal's potential in the slab strays from its bulk's by over 0.15 eV somewhere, so the slab may be too short.", "r²SCAN": -0.02, "PBEsol": -0.02, "LAK": -0.02}, {"member": "number 26 of a learned potential's 77 sites", "note": "Atoms in the middle between the two boundaries lie up to 0.3 Å from the crystal's sites, so the junction is strained where it meets the perfect crystals, and a longer cell may give other values. The disturbed atoms spread over 10 Å, which leaves on average only 5 Å of undisturbed crystal between one boundary and the next, so thicker grains may give other values. In r²SCAN, PBEsol and LAK: a crystal's potential in the slab strays from its bulk's by over 0.15 eV somewhere, so the slab may be too short.", "r²SCAN": 0.06, "PBEsol": 0.05, "LAK": 0.08}, {"member": "number 41 of a learned potential's 77 sites", "note": "Atoms in the middle between the two boundaries lie up to 0.2 Å from the crystal's sites, so the junction is strained where it meets the perfect crystals, and a longer cell may give other values. In r²SCAN, PBEsol and LAK: a crystal's potential in the slab strays from its bulk's by over 0.15 eV somewhere, so the slab may be too short.", "r²SCAN": 0.36, "PBEsol": 0.34, "LAK": 0.38}, {"member": "number 55 of a learned potential's 77 sites", "note": "Atoms in the middle between the two boundaries lie up to 0.2 Å from the crystal's sites, so the junction is strained where it meets the perfect crystals, and a longer cell may give other values. Moments lower the cell with its guests by 0.10 eV in r²SCAN (with up to 0.9 μB). Not every method gains by them, so they may be a functional's error. The energy takes that state, unrelaxed, but the structure and the resistance are those of the higher state without spin. In r²SCAN, PBEsol and LAK: a crystal's potential in the slab strays from its bulk's by over 0.15 eV somewhere, so the slab may be too short.", "r²SCAN": 0.39, "PBEsol": 0.3, "LAK": 0.48}, {"member": "number 70 of a learned potential's 77 sites", "note": "Atoms in the middle between the two boundaries lie up to 0.2 Å from the crystal's sites, so the junction is strained where it meets the perfect crystals, and a longer cell may give other values. In r²SCAN, PBEsol and LAK: a crystal's potential in the slab strays from its bulk's by over 0.15 eV somewhere, so the slab may be too short.", "r²SCAN": 0.15, "PBEsol": 0.05, "LAK": 0.25}], "agreement": {"margin": 0.05, "all methods": {"on_each_member's_sign": {"agree": 5, "disagree": 0, "too_close_to_tell": 3}, "on_each_pair's_order": {"agree": 23, "disagree": 0, "too_close_to_tell": 5}}, "PBEsol against r²SCAN": {"on_each_member's_sign": {"agree": 5, "disagree": 0, "too_close_to_tell": 3}, "on_each_pair's_order": {"agree": 24, "disagree": 0, "too_close_to_tell": 4}, "mean_difference": -0.0375, "mean_absolute_difference_as_percent_of_the_mean_size": 19.8, "mean_absolute_difference_in_changes_between_members_as_percent_of_their_mean_size": 18.4}, "LAK against r²SCAN": {"on_each_member's_sign": {"agree": 7, "disagree": 0, "too_close_to_tell": 1}, "on_each_pair's_order": {"agree": 25, "disagree": 0, "too_close_to_tell": 3}, "mean_difference": 0.035, "mean_absolute_difference_as_percent_of_the_mean_size": 17.3, "mean_absolute_difference_in_changes_between_members_as_percent_of_their_mean_size": 16.6}}}, {"quantity": "the segregation energy from the bulk, in eV for each guest, which favours the boundary if negative", "methods_and_checks": ["Plane-wave DFT, of one flat boundary in a small repeat, which r²SCAN relaxed from learned potentials' proposals. Clean, it has about 3.0 fΩ m² in r²SCAN. A resistance is from the Landauer transmission, and leaves out the perfect crystals' ballistic one. We found no usable measurement of what a known amount of an impurity adds to a boundary's resistance. On elemental metals' clean boundaries this method missed its lab check, as in earlier studies, since real polycrystals resisted up to several times as much. These energies haven't been compared with measurements."], "members": [{"member": "number 1 of a learned potential's 77 sites", "note": "Atoms in the middle between the two boundaries lie up to 0.2 Å from the crystal's sites, so the junction is strained where it meets the perfect crystals, and a longer cell may give other values. In r²SCAN, PBEsol and LAK: a crystal's potential in the slab strays from its bulk's by over 0.15 eV somewhere, so the slab may be too short.", "r²SCAN": -1.43, "PBEsol": -1.38, "RPBE": -1.39}, {"member": "number 2 of a learned potential's 77 sites", "note": "Atoms in the middle between the two boundaries lie up to 0.2 Å from the crystal's sites, so the junction is strained where it meets the perfect crystals, and a longer cell may give other values. In r²SCAN, PBEsol and LAK: a crystal's potential in the slab strays from its bulk's by over 0.15 eV somewhere, so the slab may be too short.", "r²SCAN": -1.08, "PBEsol": -1.04, "RPBE": -1.07}, {"member": "number 3 of a learned potential's 77 sites", "note": "Atoms in the middle between the two boundaries lie up to 0.2 Å from the crystal's sites, so the junction is strained where it meets the perfect crystals, and a longer cell may give other values. In r²SCAN, PBEsol and LAK: a crystal's potential in the slab strays from its bulk's by over 0.15 eV somewhere, so the slab may be too short.", "r²SCAN": -1.34, "PBEsol": -1.27, "RPBE": -1.29}, {"member": "number 11 of a learned potential's 77 sites", "note": "Atoms in the middle between the two boundaries lie up to 0.2 Å from the crystal's sites, so the junction is strained where it meets the perfect crystals, and a longer cell may give other values. In r²SCAN, PBEsol and LAK: a crystal's potential in the slab strays from its bulk's by over 0.15 eV somewhere, so the slab may be too short.", "r²SCAN": -0.41, "PBEsol": -0.35, "RPBE": -0.46}, {"member": "number 26 of a learned potential's 77 sites", "note": "Atoms in the middle between the two boundaries lie up to 0.3 Å from the crystal's sites, so the junction is strained where it meets the perfect crystals, and a longer cell may give other values. The disturbed atoms spread over 10 Å, which leaves on average only 5 Å of undisturbed crystal between one boundary and the next, so thicker grains may give other values. In r²SCAN, PBEsol and LAK: a crystal's potential in the slab strays from its bulk's by over 0.15 eV somewhere, so the slab may be too short.", "r²SCAN": -0.06, "PBEsol": -0.13, "RPBE": -0.1}, {"member": "number 41 of a learned potential's 77 sites", "note": "Atoms in the middle between the two boundaries lie up to 0.2 Å from the crystal's sites, so the junction is strained where it meets the perfect crystals, and a longer cell may give other values. In r²SCAN, PBEsol and LAK: a crystal's potential in the slab strays from its bulk's by over 0.15 eV somewhere, so the slab may be too short.", "r²SCAN": 0.22, "PBEsol": 0.25, "RPBE": 0.24}, {"member": "number 55 of a learned potential's 77 sites", "note": "Atoms in the middle between the two boundaries lie up to 0.2 Å from the crystal's sites, so the junction is strained where it meets the perfect crystals, and a longer cell may give other values. Moments lower the cell with its guests by 0.10 eV in r²SCAN (with up to 0.9 μB). Not every method gains by them, so they may be a functional's error. The energy takes that state, unrelaxed, but the structure and the resistance are those of the higher state without spin. In r²SCAN, PBEsol and LAK: a crystal's potential in the slab strays from its bulk's by over 0.15 eV somewhere, so the slab may be too short.", "r²SCAN": 0.34, "PBEsol": 0.41, "RPBE": 0.42}, {"member": "number 70 of a learned potential's 77 sites", "note": "Atoms in the middle between the two boundaries lie up to 0.2 Å from the crystal's sites, so the junction is strained where it meets the perfect crystals, and a longer cell may give other values. In r²SCAN, PBEsol and LAK: a crystal's potential in the slab strays from its bulk's by over 0.15 eV somewhere, so the slab may be too short.", "r²SCAN": 0.8, "PBEsol": 0.82, "RPBE": 0.64}], "agreement": {"margin": 0.1, "all methods": {"on_each_member's_sign": {"agree": 7, "disagree": 0, "too_close_to_tell": 1}, "on_each_pair's_order": {"agree": 27, "disagree": 0, "too_close_to_tell": 1}}, "PBEsol against r²SCAN": {"on_each_member's_sign": {"agree": 7, "disagree": 0, "too_close_to_tell": 1}, "on_each_pair's_order": {"agree": 27, "disagree": 0, "too_close_to_tell": 1}, "mean_difference": 0.0338, "mean_absolute_difference_as_percent_of_the_mean_size": 7.2, "mean_absolute_difference_in_changes_between_members_as_percent_of_their_mean_size": 4.7}, "RPBE against r²SCAN": {"on_each_member's_sign": {"agree": 7, "disagree": 0, "too_close_to_tell": 1}, "on_each_pair's_order": {"agree": 27, "disagree": 0, "too_close_to_tell": 1}, "mean_difference": -0.00625, "mean_absolute_difference_as_percent_of_the_mean_size": 7.9, "mean_absolute_difference_in_changes_between_members_as_percent_of_their_mean_size": 8.6}}}]}